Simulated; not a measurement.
{"material": "amorphous SiO₂/largely crystalline HfO₂ with an oxide layer of 75% Dy and 25% Y", "family": "dipole layers between amorphous silica and largely crystalline hafnia", "design": {"dopant": "Y", "codopant": "Dy", "share": 75}, "added_cations_1e14_per_cm2": {"Dy": 5.44, "Y": 1.81}, "method": "Learned potentials made this structure. NEP89 quenched the two films, and PET-MAD relaxed them, and then, with every mass set to 25 u, melted the middle of the stack at 5000 K, held it at 3200 K for 4.5 ps, cooled it to 1400 K in 9 ps and then to 100 K, and relaxed it. r²SCAN in our DFT code at 500 eV (PAW, Γ point, dipole correction) then relaxed it for up to 12 steps, towards 0.12 eV/Å. Atoms tagged 0 stayed where the potentials put them, and those tagged 2 moved as one body. The undoped stacks' and crystalline oxides' values were calculated beforehand in our DFT code, with the same PAW files. A threshold shift is the vacuum step of a blank, which is the same stack with a layer of HfO₂, less this stack's. The learned potential is poor for open 4f shells, so it melted Y in place of Dy, and only the DFT relaxation tells the two apart. There Dy is trivalent, with its 4f electrons held in the core, so their levels are left out of the gap.", "check_against_measurements": "This method missed its check: for six elements, differences between mean shifts were 0.32 V off, where 0.25 was allowed and predicting no change gives 0.44. That supports a large change's direction, and not its size. The other quantities are unchecked. Measured with Dy alone, in other stacks: about −0.25 V from a 1 nm cap, of which an unknown share reached the interface (Van Elshocht et al., Journal of Vacuum Science and Technology B 27, 209, 2009). Measured with Y alone, in other stacks: −0.14 V for 0.1 nm of its oxide, and −0.22 V for 0.7 nm (Zheng et al., IEEE Transactions on Electron Devices, 2022).", "limits": "There is no silicon channel, gate metal or fixed charge, and the layer was put at the interface by hand. The potentials have no explicit long-range electrostatics. PET-MAD's energies favour large dipoles more than r²SCAN's do, so it probably exaggerates differences between layers. The slab's free faces can set its gap. The melt's height is fixed by an assumed volume for each oxide, which the added thickness mostly repeats.", "note": "This is one small glass. Its step scatters from glass to glass by 0.6 to 1.2 V, depending on the layer, so only the mean of many is a prediction. A state's shares are as our DFT code divides it among the atoms, and another division would give other shares.", "caution": "Some of these results are doubtful; see the notes after them.", "zero_of_the_shifts": "The blank only adds HfO₂ to HfO₂, which should shift nothing, yet its vacuum step lies 0.26 ± 0.05 V from that of the stack with no layer, for an unknown cause. So the zero of these shifts is unsure by about that much, and those from the blank were mostly more negative than the measured ones.", "threshold_shift_of_all_cells_V": {"mean": -0.321, "standard_error": 0.068, "cells": 128, "mean_from_the_stack_with_no_layer": -0.056}, "r2SCAN": {"vacuum_step_hafnia_less_silica_eV": 0.936, "slab_gap_eV": 2.907, "highest_filled_state_shares": {"O": 0.96, "Si": 0.0, "Hf": 0.04, "Y": 0.0, "Dy": 0.0}, "lowest_empty_state_shares": {"O": 0.69, "Si": 0.28, "Hf": 0.0, "Y": 0.0, "Dy": 0.02}, "threshold_shift_V": -1.912, "largest_force_left_eV_per_angstrom": 0.114, "dopants": {"Dy": {"effective_coordination_number": 5.13, "oxygen_bond_angstrom": 2.243, "share_of_its_oxygens_on_Si": 0.37, "share_of_its_oxygens_on_Hf": 0.63}, "Y": {"effective_coordination_number": 4.84, "oxygen_bond_angstrom": 2.231, "share_of_its_oxygens_on_Si": 0.1, "share_of_its_oxygens_on_Hf": 0.9}}, "Si_O_Si_bridges": 42, "oxygens_on_one_Si": 11, "O_O_bonds": 0}, "structure_from_the_learned_potentials": {"cell_angstrom": [10.5, 10.5, 29.0], "elements": "O O O O O O Si O Si Si Si O O O O O Si Si Si O O O O O O Si Si Si O O O Si O O O O Si O O O O Si O O O O Si Si O O Si Si O O Si O O O O O Si Si Si Si O O O Si O O O Si O O Hf O O Hf O Hf O O O Hf O Hf O O O O Hf O Hf Hf Hf Hf O O O O O O Hf O O O Hf O Hf O O O O Hf O O Hf Hf O O O Hf O O Hf O Hf O O O Hf Hf O O O Hf Hf O O O O Hf O O O O O O Y O Dy Dy Dy O O Dy Dy Y O Dy O O O O", "tags": "10111001101101000101001001100010000101111001000010001111001111100101010121112212222122111221211121121122211112112222121221122112211122122111222111111111111111111111", "positions_angstrom": [[8.218, 2.701, 9.627], [5.072, 6.774, 6.319], [5.634, 5.846, 9.708], [8.302, 4.154, 11.74], [1.394, 8.154, 11.722], [7.881, 7.636, 5.982], [1.552, 8.604, 6.324], [7.667, 7.06, 10.597], [4.082, 5.437, 9.641], [4.148, 9.952, 6.157], [7.17, 0.295, 11.529], [5.456, 8.329, 10.492], [2.979, 3.093, 6.226], [3.121, 1.485, 12.498], [3.766, 5.393, 8.049], [9.77, 1.144, 8.414], [4.413, 2.364, 6.458], [8.447, 8.019, 11.62], [8.202, 1.289, 8.818], [5.898, 5.221, 15.352], [1.189, 4.68, 7.808], [5.832, 3.13, 6.15], [0.103, 10.271, 12.575], [2.469, 7.542, 7.189], [9.342, 5.638, 5.261], [1.738, 6.739, 11.073], [4.027, 0.444, 11.707], [9.357, 4.074, 5.708], [6.7, 7.83, 8.174], [0.802, 9.751, 7.188], [1.181, 6.626, 9.58], [0.252, 5.694, 8.669], [4.373, 0.968, 5.61], [9.897, 6.681, 7.669], [2.63, 5.498, 5.726], [9.758, 4.886, 9.651], [3.447, 0.871, 8.611], [5.644, 0.587, 11.904], [0.891, 10.097, 9.902], [3.506, 4.209, 10.414], [1.354, 5.502, 12.003], [7.42, 2.819, 6.43], [1.883, 1.278, 8.428], [4.798, 7.236, 13.003], [0.444, 3.66, 5.62], [4.423, 2.023, 8.046], [1.805, 4.212, 6.351], [0.62, 0.262, 8.427], [7.619, 9.352, 12.207], [3.784, 10.035, 7.749], [9.432, 7.019, 6.128], [6.34, 7.835, 6.596], [4.152, 3.32, 14.952], [0.014, 2.899, 11.213], [6.388, 7.281, 9.662], [3.413, 6.827, 10.721], [8.34, 2.939, 5.022], [7.462, 1.465, 7.363], [8.996, 7.232, 12.917], [3.78, 0.67, 10.138], [5.733, 3.645, 14.945], [9.256, 3.594, 10.473], [4.393, 7.984, 11.676], [3.541, 6.37, 6.774], [8.438, 3.956, 7.106], [7.541, 0.262, 9.914], [2.795, 9.296, 5.452], [7.75, 3.05, 12.863], [5.598, 9.187, 6.032], [9.594, 8.637, 10.703], [0.24, 7.899, 5.585], [0.412, 9.391, 11.273], [7.816, 3.071, 21.96], [7.972, 1.527, 12.275], [0.832, 6.506, 16.368], [6.562, 5.074, 20.285], [7.816, 10.072, 21.961], [3.977, 1.317, 22.458], [9.05, 1.308, 20.348], [1.312, 6.566, 23.553], [7.86, 1.319, 23.918], [10.344, 6.568, 22.159], [10.343, 3.068, 22.161], [5.821, 3.131, 20.04], [2.607, 4.817, 23.929], [1.312, 3.066, 23.553], [2.803, 10.281, 18.084], [9.518, 1.872, 17.52], [6.992, 1.646, 18.915], [7.859, 4.819, 23.916], [6.567, 3.066, 23.547], [0.343, 10.179, 18.818], [9.23, 4.818, 22.445], [9.394, 2.992, 19.282], [2.26, 3.123, 15.539], [7.698, 10.322, 19.842], [0.166, 1.317, 23.973], [8.67, 0.391, 15.091], [10.301, 8.401, 16.186], [5.42, 1.316, 23.978], [6.563, 6.918, 18.472], [8.796, 8.324, 20.054], [1.313, 10.066, 23.553], [0.165, 4.818, 23.975], [2.566, 6.57, 21.971], [2.311, 6.811, 15.183], [9.944, 8.584, 18.245], [4.092, 4.645, 20.399], [1.107, 1.169, 17.784], [10.342, 10.066, 22.162], [9.267, 6.612, 17.969], [4.512, 1.585, 20.299], [5.09, 10.067, 22.166], [6.566, 6.566, 23.546], [2.607, 1.32, 23.93], [5.419, 8.316, 23.978], [3.094, 8.34, 18.423], [9.23, 1.317, 22.446], [0.892, 2.789, 19.029], [2.565, 3.071, 21.97], [7.817, 6.571, 21.96], [4.993, 6.347, 19.779], [9.502, 4.787, 20.355], [2.607, 8.319, 23.927], [3.979, 8.316, 22.456], [5.949, 9.655, 19.169], [6.363, 8.768, 17.364], [5.419, 4.817, 23.978], [7.859, 8.318, 23.915], [6.772, 2.843, 15.908], [8.208, 6.142, 19.699], [7.764, 1.263, 16.687], [0.165, 8.316, 23.975], [5.09, 3.067, 22.166], [4.457, 8.302, 16.87], [6.567, 10.066, 23.548], [9.23, 8.317, 22.445], [1.293, 7.525, 18.149], [7.206, 7.755, 15.791], [2.85, 2.276, 17.332], [5.091, 6.566, 22.164], [3.977, 4.816, 22.457], [2.565, 10.073, 21.971], [1.618, 4.602, 16.715], [9.73, 5.796, 15.295], [1.177, 3.425, 13.811], [3.671, 6.194, 18.307], [4.925, 3.364, 18.337], [2.808, 4.078, 18.705], [6.278, 3.394, 13.391], [2.118, 3.251, 11.742], [4.442, 6.902, 15.112], [10.047, 5.085, 13.299], [8.247, 9.781, 17.839], [8.898, 3.238, 13.984], [10.276, 1.449, 13.916], [4.628, 1.059, 18.177], [8.817, 8.693, 14.696], [6.056, 0.151, 16.62], [7.838, 5.532, 16.573], [1.065, 1.457, 15.699], [4.004, 8.087, 20.186], [3.674, 9.381, 12.029], [8.123, 4.286, 18.298]]}, "structure_after_r2SCAN": {"cell_angstrom": [10.5, 10.5, 29.0], "elements": "O O O O O O Si O Si Si Si O O O O O Si Si Si O O O O O O Si Si Si O O O Si O O O O Si O O O O Si O O O O Si Si O O Si Si O O Si O O O O O Si Si Si Si O O O Si O O O Si O O Hf O O Hf O Hf O O O Hf O Hf O O O O Hf O Hf Hf Hf Hf O O O O O O Hf O O O Hf O Hf O O O O Hf O O Hf Hf O O O Hf O O Hf O Hf O O O Hf Hf O O O Hf Hf O O O O Hf O O O O O O Y O Dy Dy Dy O O Dy Dy Y O Dy O O O O", "tags": "10111001101101000101001001100010000101111001000010001111001111100101010121112212222122111221211121121122211112112222121221122112211122122111222111111111111111111111", "positions_angstrom": [[8.203, 2.707, 9.59], [5.072, 6.774, 6.319], [5.691, 5.774, 9.637], [8.391, 4.082, 11.709], [1.463, 8.079, 11.669], [7.881, 7.636, 5.982], [1.552, 8.604, 6.324], [7.721, 6.967, 10.532], [4.136, 5.384, 9.634], [4.148, 9.952, 6.157], [7.227, 0.199, 11.478], [5.498, 8.261, 10.458], [2.979, 3.093, 6.226], [3.184, 1.399, 12.515], [3.766, 5.393, 8.049], [9.77, 1.144, 8.414], [4.413, 2.364, 6.458], [8.533, 7.918, 11.536], [8.202, 1.289, 8.818], [6.083, 5.083, 15.229], [1.189, 4.68, 7.808], [5.832, 3.13, 6.15], [0.116, 10.134, 12.508], [2.469, 7.542, 7.189], [9.342, 5.638, 5.261], [1.805, 6.665, 11.024], [4.079, 0.375, 11.697], [9.357, 4.074, 5.708], [6.7, 7.83, 8.174], [0.802, 9.751, 7.188], [1.221, 6.611, 9.536], [0.252, 5.694, 8.669], [4.373, 0.968, 5.61], [9.897, 6.681, 7.669], [2.63, 5.498, 5.726], [9.745, 4.893, 9.623], [3.447, 0.871, 8.611], [5.699, 0.49, 11.84], [0.935, 10.056, 9.864], [3.603, 4.118, 10.368], [1.448, 5.392, 11.897], [7.42, 2.819, 6.43], [1.883, 1.278, 8.428], [4.862, 7.139, 12.949], [0.444, 3.66, 5.62], [4.423, 2.023, 8.046], [1.805, 4.212, 6.351], [0.62, 0.262, 8.427], [7.694, 9.248, 12.097], [3.784, 10.035, 7.749], [9.432, 7.019, 6.128], [6.34, 7.835, 6.596], [4.267, 3.289, 14.806], [0.082, 2.829, 11.042], [6.426, 7.214, 9.642], [3.476, 6.75, 10.674], [8.34, 2.939, 5.022], [7.462, 1.465, 7.363], [9.132, 7.122, 12.793], [3.77, 0.675, 10.138], [5.864, 3.517, 14.843], [9.296, 3.562, 10.416], [4.451, 7.915, 11.651], [3.541, 6.37, 6.774], [8.438, 3.956, 7.106], [7.56, 0.213, 9.852], [2.795, 9.296, 5.452], [7.857, 2.935, 12.8], [5.598, 9.187, 6.032], [9.665, 8.526, 10.582], [0.24, 7.899, 5.585], [0.455, 9.287, 11.204], [8.118, 2.87, 21.72], [8.058, 1.426, 12.178], [0.953, 6.279, 16.278], [6.829, 4.886, 20.045], [8.117, 9.871, 21.721], [4.279, 1.116, 22.218], [9.285, 1.096, 20.104], [1.613, 6.365, 23.313], [8.161, 1.118, 23.678], [10.645, 6.367, 21.919], [10.644, 2.867, 21.921], [6.086, 2.944, 19.805], [2.908, 4.616, 23.689], [1.614, 2.865, 23.313], [3.03, 10.095, 17.87], [9.768, 1.693, 17.324], [7.231, 1.452, 18.652], [8.161, 4.617, 23.676], [6.868, 2.864, 23.307], [0.575, 9.985, 18.637], [9.531, 4.616, 22.205], [9.654, 2.8, 19.096], [2.4, 2.98, 15.399], [7.94, 10.106, 19.647], [0.467, 1.116, 23.734], [8.857, 0.263, 14.964], [10.538, 8.236, 16.014], [5.721, 1.115, 23.739], [6.833, 6.712, 18.214], [9.024, 8.137, 19.837], [1.614, 9.864, 23.314], [0.467, 4.617, 23.735], [2.867, 6.369, 21.732], [2.405, 6.526, 15.025], [10.167, 8.411, 18.056], [4.378, 4.453, 20.155], [1.337, 0.968, 17.608], [10.644, 9.865, 21.922], [9.566, 6.405, 17.777], [4.802, 1.384, 20.064], [5.392, 9.865, 21.926], [6.868, 6.364, 23.307], [2.908, 1.119, 23.69], [5.72, 8.114, 23.738], [3.307, 8.153, 18.226], [9.531, 1.116, 22.206], [1.146, 2.556, 18.874], [2.866, 2.87, 21.73], [8.118, 6.369, 21.72], [5.253, 6.148, 19.521], [9.789, 4.609, 20.114], [2.909, 8.118, 23.687], [4.28, 8.115, 22.216], [6.192, 9.474, 18.954], [6.574, 8.614, 17.146], [5.721, 4.615, 23.738], [8.16, 8.117, 23.675], [6.882, 2.658, 15.762], [8.476, 5.953, 19.511], [7.939, 1.129, 16.579], [0.466, 8.114, 23.735], [5.392, 2.865, 21.926], [4.656, 8.14, 16.662], [6.868, 9.864, 23.308], [9.532, 8.115, 22.205], [1.513, 7.339, 17.988], [7.459, 7.608, 15.625], [3.066, 2.1, 17.124], [5.392, 6.364, 21.924], [4.279, 4.615, 22.217], [2.866, 9.872, 21.731], [1.728, 4.385, 16.631], [9.862, 5.63, 15.171], [1.27, 3.322, 13.682], [3.92, 6.003, 18.044], [5.156, 3.164, 18.109], [3.034, 3.86, 18.549], [6.376, 3.265, 13.281], [2.174, 3.134, 11.651], [4.517, 6.658, 15.053], [10.16, 4.956, 13.216], [8.476, 9.596, 17.624], [9.014, 3.111, 13.905], [10.398, 1.326, 13.856], [4.844, 0.876, 17.955], [9.046, 8.59, 14.575], [6.266, -0.027, 16.399], [7.994, 5.415, 16.44], [1.276, 1.274, 15.516], [4.276, 7.878, 19.934], [3.719, 9.309, 11.971], [8.377, 4.076, 18.088]]}, "notes_on_the_results": {"known_limit": "Where our DFT code holds a lanthanide's 4f shell in the core, it uses pslibrary's PAW files with an added f projector. That projector was set by agreement with VASP, so a repeat in VASP isn't wholly independent. "}, "run_times": ["melt and quench of 2 cells with the learned potential PET-MAD, 64 runs (164 atoms): 2,912 to 4,964 s each on 4 vCPUs (AMD EPYC, Intel Xeon).", "r²SCAN relaxation in our DFT code, 128 runs (164 atoms): 131 to 1,145 s each on 16 vCPUs (AMD EPYC, Intel Xeon).", "HSE06 single point in our DFT code, 4 runs (164 atoms): 548 to 1,209 s each on 16 vCPUs (AMD EPYC, Intel Xeon)."]}